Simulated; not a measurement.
{"material": "amorphous Ga₃₂Si₂₈W₂₀Zn₂₀ oxide", "nominal_atomic_percent": {"Ga": 11.27, "O": 64.79, "Si": 9.86, "W": 7.04, "Zn": 7.04}, "how_its_cells_were_made": "The learned potential PET-MAD-S 1.6 cooled 6 melts of about 100 atoms (starting temperature 3400 to 4300 K) at 75 to 96 K/ps, with its pressure corrected to DFT's, to 45% of their starting temperature, and then to 300 K in a few ps. VASP, in r²SCAN+rVV10 without spin, then relaxed each glass's atoms and volume at 0 K. Springs kept the hot anions from pairing. So fast a quench leaves more disorder than a real glass has, and the composition may really crystallise or unmix.", "cell": "Number 6 of 6. One cell's values scatter about the glass's.", "atoms_in_the_cell": {"Ga": 12, "O": 64, "Si": 9, "W": 7, "Zn": 7}, "structure": {"method": "A learned potential's quench, last relaxed in r²SCAN+rVV10 by our DFT code.", "cubic_cell_side_angstrom": 11.04, "positions_angstrom": {"Ga": [[10.28, 9.86, 1.02], [3.28, 3.47, 9.12], [6.92, 6.22, 1.67], [4.93, 2.44, 4.88], [6.69, 1.05, 7.28], [6.16, 2.99, 2.39], [0.75, 9.2, 3.77], [10.61, 7.0, 8.24], [1.9, 8.21, 8.27], [2.48, 7.16, 2.39], [0.96, 6.83, 5.56], [8.08, 4.92, 4.2]], "O": [[7.39, 8.07, 10.16], [3.12, 10.54, 6.41], [10.47, 3.62, 8.98], [6.75, 2.49, 4.32], [4.89, 5.57, 7.63], [4.17, 7.57, 2.95], [8.18, 9.29, 4.9], [8.26, 4.92, 7.67], [7.66, 7.69, 2.58], [4.16, 3.92, 5.63], [2.35, 6.99, 6.95], [5.88, 10.22, 7.26], [1.82, 2.3, 9.27], [9.75, 5.1, 3.11], [4.3, 7.42, 9.85], [6.64, 5.1, 5.49], [1.19, 5.82, 2.59], [2.49, 1.71, 5.12], [7.41, 1.86, 1.73], [8.93, 3.5, 5.1], [2.54, 4.38, 7.72], [4.48, 2.61, 3.12], [9.98, 2.83, 1.77], [8.37, 6.04, 0.53], [10.06, 9.33, 2.79], [1.06, 6.96, 9.33], [5.58, 3.15, 0.56], [10.17, 0.95, 8.91], [1.18, 3.21, 3.14], [3.02, 9.44, 8.82], [8.15, 3.03, 10.39], [6.73, 7.59, 7.59], [2.77, 6.69, 0.68], [4.77, 9.27, 4.99], [5.49, 9.69, 9.71], [1.92, 5.23, 5.19], [0.83, 10.36, 0.29], [0.22, 3.03, 6.61], [2.26, 8.04, 4.56], [0.07, 4.72, 0.41], [4.36, 6.67, 5.38], [0.93, 10.65, 4.77], [6.31, 4.59, 9.37], [10.75, 6.04, 6.71], [4.7, 2.38, 9.13], [3.39, 4.85, 10.31], [0.17, 8.69, 7.63], [3.45, 9.52, 0.37], [0.9, 0.64, 7.15], [1.65, 8.83, 2.17], [9.05, 1.25, 3.66], [8.56, 6.6, 4.85], [9.37, 6.44, 9.4], [6.96, 4.71, 2.75], [2.57, 0.26, 2.12], [8.41, 9.82, 8.28], [9.3, 0.42, 0.92], [5.23, 0.92, 5.84], [6.33, 3.0, 7.14], [6.99, 1.24, 9.12], [8.19, 1.15, 6.22], [9.78, 8.42, 0.07], [10.79, 7.81, 4.54], [5.39, 6.0, 0.79]], "Si": [[2.16, 10.11, 1.18], [8.24, 2.01, 4.86], [4.04, 9.03, 10.0], [4.7, 10.42, 6.12], [8.95, 1.6, 2.05], [1.85, 0.37, 5.83], [4.11, 6.2, 10.93], [3.94, 7.95, 4.49], [8.75, 7.31, 10.63]], "W": [[6.56, 4.77, 7.21], [0.32, 2.24, 8.29], [0.06, 4.38, 2.24], [6.29, 2.94, 9.99], [3.42, 5.4, 6.43], [6.87, 8.97, 8.6], [8.87, 8.11, 3.9]], "Zn": [[8.71, 1.14, 10.19], [9.83, 4.4, 6.62], [9.33, 4.56, 10.37], [1.44, 3.35, 5.12], [10.32, 10.34, 7.81], [1.47, 5.71, 10.63], [2.68, 1.86, 2.97]]}}, "density": {"method": "The volume that VASP's r²SCAN+rVV10 gave after the learned potential's quench.", "known_error": "It was 4% from the measured density (root mean square) in 45 oxide glasses and dense films.", "g_per_cm3": 4.76}, "thermal_conductivity": {"method": "Calculated by the harmonic theory of Allen and Feldman, in r²SCAN+rVV10 without spin, by our plane-wave PAW DFT code. That relaxed the cell's atoms again at its volume, to 0.003 eV/Å, and found its force constants by perturbation theory, at 500 eV and Γ. They were interpolated to 4×4×4 wavevectors, with the long-ranged forces of the Born charges. A mode's diffusivity sums its couplings to the others by the heat flux, and we gave that sum's delta function a Gaussian's standard deviation of 1.2 meV, which is four spacings of the lower half of the modes. The modes have Bose–Einstein statistics, and the structure is frozen at every temperature. Anharmonicity, the long free paths of sound waves, any electrons' heat and a film's interfaces are left out.", "known_error": "It usually reads low, and it failed its check on films. For about 55 bulk oxide glasses at room temperature, it gave a median 0.8 of the measured value, and 0.65 to 1.1 for eight in ten. About a quarter of those were measured as diffusivities, which we multiplied by our own heat capacities. For 19 oxide and nitride films the median was 0.8 too, but that range was 0.5 to 1.6, and it predicted the changes between one laboratory's films no better than assuming none. In–Zn and In–Ga–Zn oxides read 0.45 to 0.75, and no oxide of Hf or Zr could be checked. Other temperatures are nearly unchecked, and the cold values can be much lower still, as Si₃N₄'s was at 100 K.", "at_300_k_w_per_m_k": 0.595, "along_x_y_and_z_at_300_k_w_per_m_k": [0.614, 0.578, 0.592], "by_temperature_w_per_m_k": {"100 K": 0.351, "150 K": 0.452, "200 K": 0.517, "250 K": 0.562, "300 K": 0.595, "400 K": 0.639, "500 K": 0.665, "600 K": 0.682}}, "dielectric_response": {"method": "Perturbation theory in r²SCAN+rVV10 by our DFT code, on a shifted 2×2×2 mesh, with the ions' part from the harmonic modes at Γ. One soft mode can dominate that part in a cell.", "known_error": "These weren't themselves checked against measurements. In 356 oxide cells both constants were a median 2% above those of a method in VASP, whose static constant erred by about 25% against measured oxides. That one was 1.6 to 1.8 times too high for five of nine films with much La or Zr, and only 0.4 to 0.6 of the four highest measured constants, those of Nb₂O₅, SrTa₂O₆, LaLuO₃ and a bismuth borate.", "electronic_dielectric_constant": 3.19, "static_dielectric_constant": 9.67, "mean_born_charges_e": {"Ga": 3.06, "O": -1.87, "Si": 3.4, "W": 5.27, "Zn": 2.24}}, "run_times": ["r²SCAN+rVV10 relaxation, perturbation theory with a field and Allen–Feldman sums in our DFT code (99 atoms): 624 s on 16 vCPUs (AMD EPYC)."]}